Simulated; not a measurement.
{"formula": "ScNb3Sn2C2", "space_group": "P3m1", "property": "relaxed structure and formation energy", "method": {"name": "r²SCAN", "program": "dft", "known_error": "On alloys and other crystals with few anions or none in our tests, it missed measured formation enthalpies by 0.05 eV per atom and volumes by 1.5% on average. Its competing phases and elements may have used any of our builds. Put on one zero, their energies agreed within 0.13 meV per atom in nine of ten, but about one magnetic run in fifty ended in another state."}, "notes": ["A learned potential took the relaxation's first steps, and DFT finished it. No distortion of lower symmetry was looked for, except any that an order of spins or orbitals brings, so the crystal may be unstable against one.", "The values with spin–orbit coupling rest on a further run, with no atom moved. All the others leave it out.", "The hull is built from a list of measured and predicted phases of these elements, in the same method. Most of those were relaxed by a learned potential and then loosely by DFT, which in a few left the potential's cell as it was.", "In our tests the cohesive energies of 22 transition metals missed by 0.4 eV per atom on average, and a compound carries its elements' errors in proportion.", "The states at the Fermi level are averaged over about 0.1 eV.", "A label such as Nb1 counts that element's sites, in the structure's order.", "Our list of phases has no other structure of this formula, so none was compared.", "r²SCAN puts grey tin, the reference for Sn, about 0.1 eV per atom too far below white tin, the metal (against the real difference in Mehl et al., arXiv:2010.07168). So a metal's formation energy can be about 0.1 eV too high for each Sn atom, as our fit to measured intermetallics also finds, with a wide scatter. That changes its energy above the hull only where elemental Sn is a competing phase."], "structure": {"cell": {"a": 3.263, "c": 14.106}, "sites": [["Sc", "1a", 0, 0, 0], ["Nb", "1a", 0, 0, 0.3391], ["Nb", "1b", "1/3", "2/3", 0.501], ["Nb", "1b", "1/3", "2/3", 0.8285], ["Sn", "1a", 0, 0, 0.6647], ["Sn", "1b", "1/3", "2/3", 0.1746], ["C", "1c", "2/3", "1/3", 0.4198], ["C", "1c", "2/3", "1/3", 0.9108]], "relaxed_in": "r²SCAN", "before_relaxation": {"source": "a calculated one from the Open Quantum Materials Database", "space_group": "P3m1", "cell": {"a": 3.273, "c": 14.172}, "sites": [["Sc", "1a", 0, 0, 0], ["Nb", "1a", 0, 0, 0.3385], ["Nb", "1b", "1/3", "2/3", 0.5015], ["Nb", "1b", "1/3", "2/3", 0.8291], ["Sn", "1a", 0, 0, 0.6648], ["Sn", "1b", "1/3", "2/3", 0.1745], ["C", "1c", "2/3", "1/3", 0.4196], ["C", "1c", "2/3", "1/3", 0.9117]]}}, "values": {"formation_energy_eV_per_atom": -0.582, "energy_above_hull_meV_per_atom": 15, "cohesive_energy_eV_per_atom": 6.22, "band_gap_eV": 0.0, "states_at_fermi_level_per_eV_per_atom": 0.4, "unenhanced_sommerfeld_coefficient_mJ_per_K2_per_mol_of_atoms": 0.95, "density_g_per_cm3": 7.47, "volume_Å3_per_atom": 16.26, "magnetic_order": "none", "formation_energy_with_spin_orbit_eV_per_atom": -0.583, "band_gap_with_spin_orbit_eV": 0.0, "states_at_fermi_level_with_spin_orbit_per_eV_per_atom": 0.4, "dimensions_of_bonding": 3, "is_polar": true, "nearest_neighbours_Å": {"Nb–C": 2.2, "Sc–C": 2.27, "Nb–Sn": 2.98}, "neighbours": {"Sc": "3 C at 2.27 Å, 3 Nb at 3.07 Å, 3 Sn at 3.10 Å and 6 Sc at 3.26 Å", "Nb1 and Nb2": "3 C at 2.20 Å, 9 Nb at 2.96 to 3.26 Å and 3 Sn at 2.98 to 2.99 Å", "Nb3": "3 C at 2.21 Å, 3 Sn at 2.98 Å, 3 Sc at 3.07 Å and 6 Nb at 3.26 Å", "Sn1": "6 Nb at 2.98 Å and 6 Sn at 3.26 Å [anticuboctahedron]", "Sn2": "3 Nb at 2.99 Å, 3 Sc at 3.10 Å and 6 Sn at 3.26 Å [anticuboctahedron]", "C1": "6 Nb at 2.20 Å [CNb₆ octahedron, angles 84 to 96°]", "C2": "3 Nb at 2.21 Å and 3 Sc at 2.27 Å [CNb₃Sc₃ octahedron, angles 86 to 95°]"}, "lowest_mixture_of_other_formulas": [{"formula": "Nb2SnC", "space_group": "P6_3/mmc", "share_of_atoms": 0.375, "formation_energy_eV_per_atom": -0.486, "structure_is_from": "the Materials Project"}, {"formula": "Nb6C5", "space_group": "C2/m", "share_of_atoms": 0.344, "formation_energy_eV_per_atom": -0.699, "structure_is_from": "the Materials Project"}, {"formula": "ScSn", "space_group": "I4_1/amd", "share_of_atoms": 0.188, "formation_energy_eV_per_atom": -0.695, "structure_is_by_analogy": true}, {"formula": "ScSn2", "space_group": "I4_1/amd", "share_of_atoms": 0.094, "formation_energy_eV_per_atom": -0.473, "structure_is_from": "the Materials Project"}], "energy_above_that_mixture_meV_per_atom": 15}, "notes_on_the_results": {"notes": ["Through its 3 C, Sc shares edges with 3 Nb, and corners with 6 Sc (Sc–C–Sc 92°) and 3 Nb. Through their 3 C, Nb1 and Nb2 each share edges with 3 Nb, and corners with 9 Nb (Nb–C–Nb 95 to 180°). Through its 3 C, Nb3 shares edges with 3 Sc, and corners with 3 Sc and 6 Nb (Nb–C–Nb 95°). That count leaves out Sn.", "The formation energy is relative to hcp Sc (ferromagnetic in r²SCAN, unlike the real metal; the moments lower that metal by about 40 meV per Sc atom), bcc Nb, grey Sn and graphite.", "No lower state came from starting with parallel spins."]}, "run_times": {"relaxation_and_ground_state": ["The learned potential PET-MAD, first guess at the structure, which DFT may not use (8 atoms): 10 s on 4 vCPUs (AMD EPYC).", "r²SCAN single point, 5 runs (8 atoms): from 9 s (288 k-points, light settings) to 21 s (900 k-points) on 4 vCPUs (Intel Xeon), summing to 74 s.", "r²SCAN relaxation (8 atoms, 288 k-points, 5 steps): 24 s on 4 vCPUs (Intel Xeon).", "r²SCAN single point with band energies (8 atoms, 432 k-points, bands at 221 k-points): 12 s on 16 vCPUs (Intel Xeon).", "r²SCAN single point with density of states (8 atoms, 162 k-points, 1,296-point k-mesh for the density of states): 21 s on 4 vCPUs (Intel Xeon).", "r²SCAN+SOC single point with density of states (8 atoms, 162 k-points, 1,296-point k-mesh for the density of states): 21 s on 16 vCPUs (Intel Xeon).", "Together these used 17 vCPU-minutes."]}}